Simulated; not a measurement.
{"formula": "Y2SiO4S", "space_group": "Pbcm", "property": "spin–orbit splittings at the band edges", "method": {"name": "r²SCAN with spin–orbit coupling", "program": "dft", "known_error": "In our tests on 11 semiconductors with no atom heavier than tellurium, r²SCAN's split-off energies were typically 5% under the measured ones (in Carrier and Wei, arXiv:cond-mat/0403409), while its gaps are usually too narrow, and its spin splittings have had only one test against measurement (Sakano et al., arXiv:1205.3005)."}, "notes": ["The bands, and so the gap, were made self-consistent with spin–orbit coupling, with no atom moved.", "The crystal has an inversion, which with time reversal keeps every level twofold, so no band's spins are split.", "Coordinates of k are in the reciprocal axes of the conventional cell.", "The remaining notes are on the crystal's structure and ground state.", "The gap in r²SCAN is typically 20 to 30% too narrow, by our tests."], "values": {"r²SCAN_gap_without_the_coupling_eV": 3.02, "r²SCAN_gap_with_the_coupling_eV": 3.02, "valence_top_at": "zone-boundary point k = (0.5, 0, 0)", "conduction_bottom_at": "Γ", "valence_spin_splitting_meV": 0, "valence_spin_splitting_coefficient_α_eV_Å": 0, "conduction_spin_splitting_meV": 0, "conduction_spin_splitting_coefficient_α_eV_Å": 0}, "structure": {"cell": {"a": 6.061, "b": 6.916, "c": 10.669}, "sites": [["Y", "4c", 0.1141, 0.25, 0], ["Y", "4d", 0.348, 0.529, 0.25], ["Si", "4c", 0.6192, 0.25, 0], ["O", "8e", 0.2184, 0.5679, 0.0289], ["O", "8e", 0.4575, 0.2383, 0.6218], ["S", "4d", 0.0353, 0.8278, 0.25]], "relaxed_in": "r²SCAN", "starting_structure": "a guess, made by putting other elements into another crystal's structure, and relaxing or resizing it with learned potentials"}, "ground_state": {"method": "r²SCAN", "program": "dft", "energy_above_hull_meV_per_atom": 0, "magnetic_order": "none"}, "notes_on_the_results": {"notes": ["Without the coupling, neither edge is a threefold level that lies clear of the other bands, so no split-off energy is given."]}, "run_times": {"this_property": ["r²SCAN+SOC single point with band energies (32 atoms, 24 k-points, with a search for the band edges over many further k-points): 29 s on 16 vCPUs (AMD EPYC)."]}}